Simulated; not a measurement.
{"formula": "HoWO4Cl", "space_group": "C2/m", "property": "large polarons", "method": {"name": "r²SCAN, by Fröhlich's model and Feynman's solution of it, from the band masses, the Born charges and the vibrations at Γ", "program": "our DFT code", "known_error": "In our tests on six simple semiconductors and halides, the electrons' coupling lay within 20% of the value that follows from measurements in five (listed by Devreese, arXiv:cond-mat/0004497) and was half of it in CuCl (whose measured phonon we took from memory), and holes, edges of d or f bands and compounds of Pb, Bi or Po weren't tested; none of those tests used our PAW files with 4f in the core."}, "notes": ["Spin–orbit coupling is left out. Where an edge is made of the levels of W, other than s levels, it can change that carrier's mass severalfold, and the other values change with the mass.", "With 4f held in the core, the band edges are those of the other electrons, and the real crystal may have a 4f level between them.", "Masses are in electron masses, at the polar phonons' energy from each band edge, and α is the Fröhlich coupling. The model leaves out short-range forces, which can trap a carrier whatever its α.", "Here k is in the reciprocal vectors of the cell that is given.", "The remaining notes are on the crystal's structure and ground state.", "Ho is calculated as trivalent, with its 4f electrons held in the core, so their moment and levels are left out. Its PAW file is pslibrary's, regenerated with an added f projector that was set by agreement with VASP.", "The gap in r²SCAN is usually too narrow, but the 4f levels that are left out, above all Pr's and Tb's, can really lie inside a wide gap, and make the real one narrower still.", "The ground state's values with spin–orbit coupling are our DFT code's without it, plus the changes that VASP finds in r²SCAN, since our DFT code can't add it with our PAW files that hold 4f electrons in the core."], "caution": "Some of these results are doubtful; see the notes after them.", "values": {"electron_frohlich_coupling": 3.86, "electron_polaron_binding_meV": 183, "electron_polaron_mass_m_e": 3.3, "hole_frohlich_coupling": null, "hole_polaron_binding_meV": null, "hole_polaron_mass_m_e": null, "mean_longitudinal_polar_phonon_meV": 45}, "structure": {"cell": {"a": 10.225, "b": 7.21, "c": 6.825, "beta": 107.63}, "sites": [["Ho", "4i", 0.2231, 0, 0.1132], ["W", "4i", 0.3631, 0, 0.7329], ["O", "4i", 0.297, 0, 0.4638], ["O", "4i", 0.4556, 0, 0.1937], ["O", "8j", 0.201, 0.3087, 0.1556], ["Cl", "4i", 0.0095, 0, 0.7648]], "relaxed_in": "r²SCAN", "starting_structure": "a calculated one from the Materials Project"}, "ground_state": {"method": "r²SCAN", "program": "our DFT code", "energy_above_hull_meV_per_atom": 0, "magnetic_order_without_4f_moments": "none"}, "notes_on_the_results": {"notes": ["ε∞ is 3.38 and ε₀ is 8.59, and 1/ε∞ − 1/ε₀, as a mean over directions, is 0.179. The longitudinal polar modes that screen most lie between 21 and 120 meV. One mean stands for them only roughly.", "Electrons, at the zone-boundary point k = (0, 0, 0.5): the conductivity mass is 1.3, and α uses ⟨√m⟩² = 1.3. Summed over the polar modes, α is 3.86, and with a mean phonon of 45 meV the length √(ħ/2mω) is 7.9 Å. The polaron is bound by 183 meV, and its mass is 3.3.", "Holes, at the zone-boundary point k = (0.5, 0.5, 0): the conductivity mass is 1.5, and α uses ⟨√m⟩² = 4.0. Summed over the polar modes, α is 6.78, and with a mean phonon of 44 meV the length √(ħ/2mω) is 4.6 Å. The polaron is bound by 346 meV, and its mass is 410. With the band's anisotropy, the coupling is taken to add to the polaron's mass as α = 11.82 would in a round band. By direction and band, the masses run from about 0.58 to 41 or more, so one mass stands for them only roughly. The polaron's binding and mass are unsure, since so strongly coupled a carrier may well trap itself and hop, which a large polaron's model doesn't describe. None of these numbers for the holes counts as a value, since in r²SCAN another valley at a point near k = (0, 0.03, 0), or a flat stretch of the band, lies within 0.05 eV of their edge, and the model leaves that out."]}, "run_times": {"this_property": ["Our DFT code, r²SCAN DFPT Γ-point phonons, permittivity and Born charges with their ground state (14 atoms, 48 k-points): 6.3 min on 16 vCPUs (AMD EPYC).", "Our DFT code, r²SCAN single point with band energies, 2 runs (14 atoms, 48 k-points): 9 s (bands at 105 k-points) and 10 s (bands at 189 k-points) on 16 vCPUs (AMD EPYC).", "Our DFT code, r²SCAN single point with band energies, 3 runs (14 atoms, 48 k-points): from 10 s (bands at 15 k-points) to 12 s (bands at 38 k-points) on 4 vCPUs (AMD EPYC), summing to 34 s.", "Together these used 1.8 vCPU-hours."]}}